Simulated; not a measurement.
{"compound": "Ga2(C5H9O2)2(Et)4", "formula": "C18H38Ga2O4", "g_per_mol": 457.9, "ligands_with_charges_guessed_from_their_bond_lengths": {"C5H9O2": "[O-]CC1CCCO1, bound by 2 O to 2 metal atoms in the start", "Et": "C[CH2-], bound by 1 C in the start"}, "crystal": "This packing is hypothetical. The start is the measured structure of Al2(C5H9O2)2(Et)4 (at 203 K, 2005, doi:10.1021/om0493199; COD 4060160), with its Al replaced by Ga. A real crystal of the compound, if there is one, may pack or join in another way, which would probably make it less volatile. As it's used here, it's in P2_1/c and is made of molecules, with 4 C18H38Ga2O4 in a primitive cell.", "method": "Plane-wave PAW DFT in VASP 6.6.1, at 520 eV, without spin–orbit coupling. rev-vdW-DF2 relaxed the crystal, with its cell and in its starting symmetry unless a mode at Γ proved clearly unstable, and the free molecule. r²SCAN-D4, r²SCAN+rVV10 and, in all but the dearest crystals, PBE0-D4 are single points on those structures. The compound is taken to stay this crystal and to evaporate whole: melting, other crystal forms, the loss of a ligand and decomposition weren't calculated, so a value doesn't show that it can be sublimed. Each molecule is in a cube that keeps it over 9 Å from its images, with a dipole correction. The crystal's k-mesh is 2×1×1 for its energies, in a primitive cell of 8.0×15.2×18.1 Å, and repeats over at least 10.5 Å for its relaxation. PBE0's exact exchange is cut off at 7 Å in both phases. No other size of molecule was tried in the vapour. Its vibrations weren't calculated, so it has no vapour pressure, and the crystal's stability is untested.", "known_errors": ["In a check against measurements, rev-vdW-DF2 met our marks for enthalpies and temperatures, but missed our mark for changes between like compounds. They're mostly halides, carbonyls, cyclopentadienyls and β-diketonates, with no amide or alkoxide. Some vibrations, single points and gases' shapes were redone after its first scores.", "On 69 measured crystals the enthalpy's mean error was 13% in rev-vdW-DF2, 13% in r²SCAN-D4, 19% in r²SCAN+rVV10 and 11% in PBE0-D4, with biases of +8%, +3%, +17% and +3%. Part of that is the measurements', as two of one compound differ by 13% on average, in the 39 that have several. In rev-vdW-DF2 the change between 92 like pairs was off by 14 kJ/mol (81% of its mean size), with the right sign in 40 of the 53 changes of 10 kJ/mol or more.", "On 29, the kelvins at which a measured pressure is reached were off by 8%, 12%, 8% and 12%, in that order of methods, and the pressures by a mean 1.0, 1.6, 1.0 and 1.7 powers of ten. For the 16 metal-organics, hypothetical packings included, log10 of the calculated pressure over the measured one averaged +1.2, +1.9, +0.1 and +2.4, and 9 M(acac)3's entropies of sublimation were 12 to 20% too high, which r²SCAN+rVV10's high enthalpies offset.", "Hypothetical packings were off by 24% in 25 enthalpies and 15% in 6 temperatures, in rev-vdW-DF2. The worst temperature, ZrBr4's, was off by -44%.", "A second DFT program, our DFT code, repeated 44 early crystals' static energies on the same structures. It differed by a mean 1.5% in r²SCAN+rVV10, but was always lower in rev-vdW-DF2: by 4 to 7% for compounds with carbon, and by up to 18% for halides.", "In small crystals, 680 eV (six tested) or finer grids (five) moved the static energies by 0.6% at most. Another 3 Å on the least vacuum and the mesh's least repeat (eleven) moved them by up to 0.3%, or 2% in SbI3. A larger cell for the vibrations moved six crystals' entropies by up to 1.6%, and their lowest optical modes by up to 7%, but in 39 whose first cell had forces of over 0.04 eV/Å it moved the entropy by up to 6%, and in 17 of those a low mode by 10 to 58%. ", "For a random 30 early molecules of over 35 atoms, a longer search of the gas's shapes, from another seed, gained at most 0.6 kJ/mol (0.3% of the static energy). "], "spin": {"net_unpaired_electrons": "0", "about": "No other spin of the crystal's own molecule was calculated. The monomer's spin was chosen separately."}, "sublimation": [{"change": "Ga2(C5H9O2)2(Et)4, crystal → Ga2(C5H9O2)2(Et)4, gas", "static_energy_kJ_per_mol": {"rev-vdW-DF2": 134.5, "r²SCAN-D4": 124.3, "r²SCAN+rVV10": 140.0, "PBE0-D4": 120.1, "range": "19.9 kJ/mol, 15% of their mean size"}, "enthalpy_at_298_K_kJ_per_mol_guessed_as_2RT_less": {"rev-vdW-DF2": 129.5, "r²SCAN-D4": 119.3, "r²SCAN+rVV10": 135.0, "PBE0-D4": 115.1, "range": "19.9 kJ/mol, 16% of their mean size"}}, {"change": "1/2 Ga2(C5H9O2)2(Et)4, crystal → GaC9H19O2 (the monomer), gas", "static_energy_kJ_per_mol": {"rev-vdW-DF2": 130.0, "r²SCAN-D4": 129.8, "r²SCAN+rVV10": 138.8, "PBE0-D4": 127.7, "range": "11.1 kJ/mol, 8% of their mean size"}, "enthalpy_at_298_K_kJ_per_mol_guessed_as_2RT_less": {"rev-vdW-DF2": 125.0, "r²SCAN-D4": 124.8, "r²SCAN+rVV10": 133.8, "PBE0-D4": 122.7, "range": "11.1 kJ/mol, 9% of their mean size"}}], "parts_of_the_first_static_energy_kJ_per_mol": {"parting_the_rigid_molecules_in_rev-vdW-DF2": 147.3, "their_relaxing_in_the_gas_in_rev-vdW-DF2": -12.9, "the_D4_term_of_r²SCAN-D4": 84.6, "the_D4_term_of_PBE0-D4": 133.8}, "in_rev-vdW-DF2": {"mean_bonds_Å": {"relaxed_crystal": {"Ga–O": 2.19, "Ga–C": 1.985}, "gas": {"Ga–O": 2.211, "Ga–C": 1.983}}, "crystal": {"density_g_per_cm3": 1.395, "short_contacts_between_molecules_Å": {"C···H": 2.74, "H···H": 2.19, "C···C": 3.5}, "space_group": "P2_1/c", "hall_symbol": "-P 2ybc", "cell_Å_and_degrees": [15.205, 7.97, 22.329, 90.0, 126.314, 90.0], "fractional_sites": "Ga 0.5912 0.5882 0.0756; Ga 0.9006 0.9841 0.4150; O 0.6316 0.4176 0.1883; O 0.5009 0.3853 0.0374; O 0.9435 0.7841 0.3466; O 0.0518 0.9091 0.4872; C 0.7988 0.7122 0.1113; C 0.4150 0.7770 0.0657; C 0.6198 0.4622 0.2463; C 0.4756 0.2876 0.0782; C 0.5430 0.3321 0.2428; C 0.5602 0.1781 0.2094; C 0.5796 0.2564 0.1558; C 0.7391 0.5484 0.1023; C 0.5377 0.7816 0.1021; C 0.8194 0.6795 0.4450; C 0.8527 0.1285 0.2757; C 0.9000 0.6233 0.3109; C 0.0961 0.7677 0.4755; C 0.9845 0.5576 0.3008; C 0.0925 0.6113 0.3739; C 0.0623 0.7710 0.3964; C 0.7816 0.8319 0.3935; C 0.8862 0.1758 0.3531; H 0.7516 0.7895 0.0605; H 0.8795 0.6903 0.1230; H 0.8126 0.7904 0.1570; H 0.3674 0.7708 0.0046; H 0.3861 0.8888 0.0789; H 0.3922 0.6657 0.0833; H 0.7016 0.4590 0.3001; H 0.5883 0.5915 0.2362; H 0.4415 0.1650 0.0502; H 0.4136 0.3508 0.0817; H 0.5627 0.3069 0.2980; H 0.4576 0.3748 0.2061; H 0.4896 0.0927 0.1807; H 0.6325 0.1060 0.2528; H 0.6368 0.1839 0.1508; H 0.7867 0.4718 0.1534; H 0.7285 0.4719 0.0573; H 0.5857 0.7920 0.1632; H 0.5578 0.8948 0.0836; H 0.8737 0.5978 0.4403; H 0.7507 0.6004 0.4330; H 0.8657 0.7187 0.5036; H 0.9184 0.0593 0.2794; H 0.8317 0.2395 0.2398; H 0.7812 0.0443 0.2464; H 0.8186 0.6455 0.2587; H 0.8917 0.5389 0.3466; H 0.1864 0.7690 0.5152; H 0.0667 0.6492 0.4844; H 0.9740 0.6209 0.2532; H 0.9791 0.4213 0.2915; H 0.1212 0.5136 0.4167; H 0.1577 0.6339 0.3673; H 0.0936 0.8864 0.3879; H 0.7258 0.9099 0.3985; H 0.7346 0.7924 0.3347; H 0.8248 0.2606 0.3486; H 0.9638 0.2464 0.3845"}, "gas": {"Ga2(C5H9O2)2(Et)4": {"search": "The learned potential OrbMol-v2 relaxed 48 shaken starts, with any groups turned, and no other isomer tried. DFT relaxed the shape that it has in the crystal's start, and the potential's lowest. The second ended lower, by 2.8 kJ/mol.", "ligand_atoms_at_bonding_distance": "Ga has 2 C and 2 O (×2)", "dipole_D": 0.34, "structure_Å": "Ga -1.597 -0.210 0.350; Ga 1.412 0.257 -0.376; O -2.507 -2.314 -0.882; O 2.333 2.335 0.939; O -0.142 -1.035 -0.702; O -0.007 1.011 0.761; C -0.798 -2.170 2.387; C -2.682 2.434 -0.384; C 2.942 1.903 -2.319; C 2.707 -2.334 0.169; C -3.756 -2.476 -1.589; C 3.598 2.509 1.615; C -0.442 -1.661 -1.932; C 0.312 1.586 2.011; C -3.375 -2.554 -3.061; C 3.258 2.506 3.099; C -2.053 -3.335 -2.995; C 1.912 3.248 3.108; C -1.411 -2.816 -1.702; C 1.249 2.772 1.809; C -1.898 -1.153 2.063; C -2.730 0.955 -0.791; C 1.579 1.239 -2.089; C 2.705 -0.869 0.626; H -0.972 -2.682 3.350; H 0.195 -1.694 2.443; H -0.732 -2.946 1.608; H -3.046 2.583 0.647; H -3.303 3.068 -1.040; H -1.652 2.822 -0.421; H 3.155 2.649 -1.538; H 3.762 1.166 -2.297; H 2.997 2.419 -3.293; H 1.709 -2.786 0.280; H 2.988 -2.425 -0.895; H 3.420 -2.951 0.744; H -4.248 -3.408 -1.250; H -4.399 -1.621 -1.334; H 4.047 3.472 1.306; H 4.260 1.690 1.301; H 0.485 -2.059 -2.391; H -0.891 -0.942 -2.652; H -0.610 1.939 2.512; H 0.797 0.844 2.683; H -4.139 -3.053 -3.675; H -3.212 -1.542 -3.465; H 4.025 2.998 3.714; H 3.137 1.471 3.458; H -1.407 -3.165 -3.870; H -2.249 -4.416 -2.924; H 1.298 3.015 3.991; H 2.075 4.336 3.085; H -0.906 -3.609 -1.123; H 0.709 3.578 1.280; H -1.974 -0.399 2.868; H -2.880 -1.651 2.011; H -2.392 0.840 -1.837; H -3.770 0.586 -0.760; H 0.771 1.991 -2.110; H 1.360 0.530 -2.908; H 2.462 -0.806 1.702; H 3.713 -0.434 0.512"}, "GaC9H19O2 (the monomer)": {"search": "The learned potential OrbMol-v2 relaxed 32 shaken starts, with its groups turned and its ligands swung about the metal. DFT relaxed the shape that it has in the crystal's start, and the potential's lowest. The second ended lower, by 2.4 kJ/mol.", "net_unpaired_electrons": 0, "ligand_atoms_at_bonding_distance": "Ga has 2 C and 2 O", "dipole_D": 4.43, "structure_Å": "Ga 0.429 1.024 -0.010; O -1.046 0.792 -1.147; O 0.370 -1.145 0.065; C 2.215 0.515 -2.290; C -1.447 1.236 2.303; C -1.699 -0.433 -0.973; C 0.351 -1.976 1.262; C -0.987 -2.703 1.227; C -1.229 -2.876 -0.281; C -0.688 -1.580 -0.878; C 2.065 1.407 -1.052; C -0.020 1.566 1.848; H 1.338 0.601 -2.949; H 2.309 -0.547 -2.009; H 3.108 0.775 -2.884; H -2.193 1.631 1.597; H -1.675 1.655 3.298; H -1.614 0.148 2.369; H -2.365 -0.637 -1.836; H -2.340 -0.447 -0.059; H 1.202 -2.676 1.201; H 0.485 -1.318 2.132; H -0.954 -3.659 1.768; H -1.775 -2.080 1.676; H -2.293 -3.015 -0.525; H -0.674 -3.746 -0.664; H -0.183 -1.713 -1.847; H 2.021 2.469 -1.349; H 2.943 1.313 -0.390; H 0.725 1.134 2.539; H 0.145 2.657 1.892"}}}, "run_times": ["r²SCAN single point on a molecule, to choose its spin, in VASP, 2 runs (31 to 62 atoms): 52 to 98 s each on 16 vCPUs (AMD EPYC, Intel Xeon).", "rev-vdW-DF2 relaxation of a crystal and its cell in VASP (248 atoms): 6,636 s on 32 vCPUs (AMD EPYC).", "single points on a crystal, up to r²SCAN+rVV10, in VASP (248 atoms): 1,180 s on 32 vCPUs (AMD EPYC).", "single points on a crystal, up to PBE0, in VASP (248 atoms): 3,112 s on 32 vCPUs (AMD EPYC).", "rev-vdW-DF2 single point on a molecule in its crystal's shape, in VASP, 2 runs (62 atoms): 197 to 220 s each on 16 vCPUs (AMD EPYC, Intel Xeon).", "a search of a molecule's shapes, with the learned potential OrbMol-v2, 3 runs (31 to 62 atoms): 55 to 169 s each on 8 vCPUs (Intel Xeon).", "rev-vdW-DF2 relaxation of a molecule in VASP, 4 runs (31 to 62 atoms): 390 to 3,142 s each on 16 vCPUs (AMD EPYC).", "single points on a molecule, up to r²SCAN+rVV10, in VASP, 2 runs (31 to 62 atoms): 218 to 806 s each on 16 vCPUs (AMD EPYC).", "single points on a molecule, up to PBE0, in VASP, 2 runs (31 to 62 atoms): 126 to 1,147 s each on 16 vCPUs (AMD EPYC)."]}